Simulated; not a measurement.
{"formula": "Na4In3SbSe8", "space_group": "R-3m", "property": "relaxed structure and formation energy", "method": {"name": "r²SCAN+rVV10", "program": "dft"}, "notes": ["A learned potential took the relaxation's first steps, and DFT finished it. No distortion of lower symmetry was looked for, except any that an order of spins or orbitals brings, so the crystal may be unstable against one.", "The values with spin–orbit coupling rest on a further run, with no atom moved. All the others leave it out.", "The hull is built from a list of measured and predicted phases of these elements, in the same method. Most of those were relaxed by a learned potential and then loosely by DFT, which in a few left the potential's cell as it was.", "A label such as Na1 counts that element's sites, in the structure's order.", "The formation energy is relative to bcc Na, fcc In, rhombohedral Sb and trigonal Se.", "Our list of phases has no other structure of this formula, so none was compared.", "Without spin–orbit coupling, a narrow gap in r²SCAN+rVV10 of a compound of Sb, Te, Hg or Tl can be too wide as well as too narrow."], "caution": "Some of these results are doubtful; see the notes after them.", "structure": {"cell": {"a": 8.015, "c": 20.801}, "sites": [["Na", "3a", 0, 0, 0], ["Na", "9e", 0.5, 0, 0], ["In", "9d", 0.5, 0, 0.5], ["Sb", "3b", 0, 0, 0.5], ["Se", "6c", 0, 0, 0.2403], ["Se", "18h", 0.1623, 0.8377, 0.0905]], "relaxed_in": "r²SCAN+rVV10", "before_relaxation": {"source": "a calculated one from the Alexandria database", "space_group": "R-3m", "cell": {"a": 8.126, "c": 21.216}, "sites": [["Na", "3a", 0, 0, 0], ["Na", "9e", 0.5, 0, 0], ["In", "9d", 0.5, 0, 0.5], ["Sb", "3b", 0, 0, 0.5], ["Se", "6c", 0, 0, 0.2393], ["Se", "18h", 0.1627, 0.8373, 0.0913]]}}, "values": {"formation_energy_eV_per_atom": -0.935, "energy_above_hull_meV_per_atom": 13, "cohesive_energy_eV_per_atom": 3.24, "band_gap_eV": 0.68, "density_g_per_cm3": 5.12, "volume_Å3_per_atom": 24.11, "magnetic_order": "none", "formation_energy_with_spin_orbit_eV_per_atom": -0.932, "band_gap_with_spin_orbit_eV": 0.67, "dimensions_of_bonding": 3, "is_polar": false, "nearest_neighbours_Å": {"In–Se": 2.77, "Sb–Se": 2.85, "Na–Se": 2.94}, "neighbours": {"Na1": "6 Se at 2.94 Å [NaSe₆ octahedron, angles 83 to 97°]", "Na2": "6 Se (4 at 3.01 and 2 at 3.02 Å) [NaSe₆ octahedron, angles 83 to 97°]", "In": "6 Se (2 at 2.77 and 4 at 2.78 Å) [InSe₆ octahedron]", "Sb": "6 Se at 2.85 Å [SbSe₆ octahedron]", "Se1": "3 In at 2.77 Å and 3 Na at 3.02 Å", "Se2": "2 In at 2.78 Å, 1 Sb at 2.85 Å and 3 Na (1 at 2.94 and 2 at 3.01 Å)"}, "lowest_mixture_of_other_formulas": [{"formula": "NaInSe2", "space_group": "R-3m", "share_of_atoms": 0.75, "formation_energy_eV_per_atom": -1.013, "structure_is_from": "the Materials Project"}, {"formula": "NaSbSe2", "space_group": "C2/c", "share_of_atoms": 0.25, "formation_energy_eV_per_atom": -0.751, "structure_is_by_analogy": true}], "energy_above_that_mixture_meV_per_atom": 13}, "notes_on_the_results": {"notes": ["Through its 6 Se, Na1 shares edges with 6 Na and 6 In, and corners with 6 Sb. Through its 6 Se, Na2 shares edges with 6 Na, 4 In and 2 Sb, and corners with 6 In. Through its 6 Se, In shares edges with 6 Na, 4 In and 2 Sb, and corners with 6 Na. Through its 6 Se, Sb shares edges with 6 Na and 6 In, and corners with 6 Na.", "No moments survive from a start with parallel spins.", "Whether the band gap is direct is left open, since the calculated cell is nearly 4 copies of a smaller one, whose bands it folds together."], "on_the_method": {"known_error": "On compounds with a large volume per atom in our tests, it missed measured formation enthalpies by 0.06 eV per atom and volumes by 1.7% on average. Its competing phases and elements may have used any of our builds. Put on one zero, their energies agreed within 0.13 meV per atom in nine of ten, but about one magnetic run in fifty ended in another state."}}, "run_times": {"relaxation_and_ground_state": ["The learned potential PET-MAD, first guess at the structure, which DFT may not use (16 atoms): 13 s on 4 vCPUs (AMD EPYC).", "r²SCAN+rVV10 single point, 3 runs (16 atoms): from 14 s (3×3×3 k-mesh) to 25 s (3×3×3 k-mesh, spin-polarised) on 4 vCPUs (Intel Xeon), summing to 57 s.", "r²SCAN+rVV10 relaxation (16 atoms, 4×4×4 k-mesh, 5 steps): 19 s on 16 vCPUs (Intel Xeon).", "r²SCAN+rVV10 single point with band energies, 3 runs (16 atoms, 4×4×4 k-mesh): from 4 s (bands at 18 k-points) to 14 s (bands at 61 k-points) on 16 vCPUs, summing to 27 s.", "r²SCAN+rVV10+SOC single point with band energies (16 atoms, 3×3×3 k-mesh, bands at 10 k-points): 21 s on 16 vCPUs (Intel Xeon).", "Together these used 23 vCPU-minutes."]}}